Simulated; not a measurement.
{"formula": "RhInBi", "space_group": "F-43m", "property": "orbital make-up of the electronic states", "method": {"name": "r²SCAN, with Löwdin's projections of the states", "program": "our DFT code", "known_error": "In our tests on 61 crystals, our DFT code and VASP agreed within 0.05 eV on a centre and 1 point on a share nine times in ten, but another choice of orbitals often changes a share by 10 to 60% of itself, and typically moves a centre by 0.1 eV, or by 0.3 for an early metal's d and 0.7 for a metal's p."}, "notes": ["Our DFT code projects the states on free atoms' orbitals, made orthogonal by Löwdin's method, and our own script averages over energy, so counts and shares are approximate.", "A shell's centre is the mean energy of the middle 80% of its filled states, over all its element's atoms, and its marks are the means around their 10% and 90% points. Its count includes its share of the bonds, so a formally empty shell has one too.", "Energies are from the Fermi level, and states are counted down to −12 eV, or −17 for In 5s, In 5p, Bi 6s and Bi 6p. A shell may have gaps between its marks, so its centre is a mean and needn't be a level. Weight in a distant band can pull a mark far out, and the centre too.", "Densities of states are of both spins, and are converged to about 5%, except beside narrow peaks and in dips. Those at the Fermi level are averaged over about 0.1 eV, so beside a steep edge they take in its tail.", "The rest of the states lies in shells that aren't named, such as most elements' outer s, or in no orbital, as between the atoms. Most metals' empty p shells aren't projected on, so their neighbours' counts and shares take in part of that weight.", "These states are calculated without spin–orbit coupling, which would split Bi 6p and In 5p."], "values": {"filled_shells": {"Rh 4d": {"electrons_per_atom": 8.5, "centre_eV": -2.23, "lower_mark_eV": -4.1, "upper_mark_eV": -0.9}, "In 5s": {"electrons_per_atom": 1.2, "centre_eV": -5.73, "lower_mark_eV": -7.8, "upper_mark_eV": -1.9}, "In 5p": {"electrons_per_atom": 1.8, "centre_eV": null, "lower_mark_eV": null, "upper_mark_eV": -0.6}, "Bi 6s": {"electrons_per_atom": 1.7, "centre_eV": -11.22, "lower_mark_eV": -12.2, "upper_mark_eV": -5.3}, "Bi 6p": {"electrons_per_atom": 3.0, "centre_eV": -3.59, "lower_mark_eV": -6.5, "upper_mark_eV": -0.7}}, "states_at_the_fermi_level_per_eV_per_atom": 0.41, "mean_states_per_eV_per_atom_in_ranges_from_the_fermi_level": {"−1.5 to 0 eV": 0.69, "−0.3 to 0 eV": 0.46, "0 to 0.3 eV": 0.38, "0 to 1.5 eV": 0.42}, "shares_at_the_fermi_level_percent": {"Bi 6p": 35, "Rh 4d": 30, "In 5p": 23, "In 5s": 3, "Bi 6s": 3, "the rest": 6}, "states_at_the_fermi_level_per_eV_per_atom_of_its_element": {"Rh 4d": 0.37, "In 5s": 0.042, "In 5p": 0.28, "Bi 6s": 0.039, "Bi 6p": 0.44}}, "structure": {"cell": {"a": 6.491}, "sites": [["Rh", "4a", 0, 0, 0], ["In", "4c", 0.25, 0.25, 0.25], ["Bi", "4d", 0.75, 0.75, 0.75]], "relaxed_in": "r²SCAN", "starting_structure": "a calculated one from the Alexandria database"}, "ground_state": {"method": "r²SCAN", "program": "our DFT code", "energy_above_hull_meV_per_atom": 82, "magnetic_order": "none"}, "notes_on_the_results": {"notes": ["Part of In 5p lies far down, among the s bands, which pull its lower mark down to −10.9 eV, and can pull its centre too, which comes out at −3.68 eV, so neither is given as a value.", "Within 1.5 eV of the Fermi level the density of states, per eV and atom and averaged over about 0.1 eV, is highest (0.87) at −1.10 eV. It stays above half of that from −2.43 to −0.08 eV, which reaches beyond those 1.5 eV. Within 1.5 eV of the Fermi level it is lowest (0.31) at +0.40 eV."]}, "run_times": {"this_property": ["Our DFT code, r²SCAN single point with density of states (3 atoms, 10×10×10 k-mesh, 18×18×18 k-mesh for the density of states): 19 s on 4 vCPUs (AMD EPYC)."]}}